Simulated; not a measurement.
{"formula": "BiSF", "space_group": "Pnma", "property": "band gap", "method": {"name": "HSE06, without phonons or spin–orbit coupling, but for the values that name the coupling", "program": "dft", "known_error": "In our tests on 56 compounds of Tl, Pb or Bi, HSE06 without spin–orbit coupling missed the measured gap by 0.5 eV on average, and was usually too wide."}, "notes": ["HSE06's band edges were sought on its k-mesh, at points where the ground state's bands lie at or near their edges, and where its own levels pointed to a narrower gap. So a place that symmetry doesn't fix is usually taken from those bands, and is only rough.", "The change that spin–orbit coupling makes to the gap is from HSE06 made self-consistent with it.", "In our tests on 16 gaps under 4 eV, HSE06 with the coupling was 0.2 eV narrower than measured on average, and it can be 1 eV narrower in an ionic crystal.", "Coordinates of k are in the reciprocal axes of the conventional cell."], "structure": {"cell": {"a": 6.697, "b": 3.915, "c": 8.539}, "sites": [["Bi", "4c", 0.244, 0.25, 0.0888], ["S", "4c", 0.0314, 0.25, 0.8259], ["F", "4c", 0.1333, 0.25, 0.4541]], "relaxed_in": "r²SCAN+rVV10", "starting_structure": "a calculated one from the Alexandria database"}, "values": {"band_gap_eV": 2.68, "gap_type": "indirect", "valence_top_at": "near k = (0.32, 0.25, 0)", "conduction_bottom_at": "zone-boundary point k = (0.5, 0, 0.5)", "least_direct_gap_eV": 2.8, "least_direct_gap_at": "near k = (0.4, 0, 0.33)", "band_gap_with_spin_orbit_eV": 2.18, "least_direct_gap_with_spin_orbit_eV": 2.29}, "ground_state": {"method": "r²SCAN+rVV10", "program": "dft", "energy_above_hull_meV_per_atom": 3, "band_gap_eV": 2.23, "band_gap_with_spin_orbit_eV": 1.74, "magnetic_order": "none"}, "run_times": {"this_property": ["HSE06 single point with band energies, 2 runs (12 atoms): 19 s (30 k-points, bands at 5 k-points) and 28 s (54 k-points, bands at 11 k-points) on 16 vCPUs (AMD EPYC).", "HSE06+SOC single point with band energies (12 atoms, 30 k-points, bands at 5 k-points): 2.2 min on 16 vCPUs (AMD EPYC).", "Together these used 48 vCPU-minutes."]}}